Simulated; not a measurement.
{"formula": "C8H7F3O", "space_group": "P2_12_12_1", "property": "refractive index and optical absorption", "method": {"name": "r²SCAN+rVV10 by independent particles, moved to HSE06's gap, without excitons, local fields, phonons or spin–orbit coupling", "program": "dft", "known_error": "In our tests on three crystals of molecules or rare-gas atoms the refractive index was 6 to 9% too high, partly because their relaxed cells are denser than the measured ones."}, "notes": ["Local fields, which are strong in a molecule or a molecular ion, would lower the index most along its bonds, and can halve the birefringence, though they hardly changed a carbonate's.", "The onsets rest on HSE06's gap, which is too narrow in such crystals, and leave out excitons, which lower a real edge and so take back much of that error, or reverse it. In our two tests, that gap lay 0.3 and 0.4 eV above the measured edge of absorption.", "Coordinates of k are in the reciprocal axes of the conventional cell.", "The remaining notes are on the crystal's structure and ground state.", "In a crystal of molecules, the gap in r²SCAN+rVV10 was typically 35 to 45% narrower than by G₀W₀ in our tests."], "structure": {"cell": {"a": 4.7, "b": 9.689, "c": 16.3}, "sites": [["C", "4a", 0.037, 0.1285, 0.4021], ["C", "4a", 0.0505, 0.5717, 0.2454], ["C", "4a", 0.0267, 0.2297, 0.758], ["C", "4a", 0.0637, 0.4972, 0.0546], ["C", "4a", 0.1198, 0.652, 0.1773], ["C", "4a", 0.0935, 0.3113, 0.8255], ["C", "4a", 0.1935, 0.5897, 0.3192], ["C", "4a", 0.1696, 0.2474, 0.684], ["H", "4a", -0.0187, 0.2962, 0.8828], ["H", "4a", 0.1375, 0.6517, 0.737], ["H", "4a", 0.1178, 0.9955, 0.259], ["H", "4a", 0.1358, 0.5271, 0.3718], ["H", "4a", 0.1205, 0.1812, 0.6323], ["H", "4a", 0.1737, 0.2493, 0.4899], ["H", "4a", 0.2634, 0.1126, 0.3892], ["O", "4a", 0.001, 0.7399, 0.0429], ["F", "4a", 0.0196, 0.3836, 0.0996], ["F", "4a", 0.0752, 0.9807, 0.517], ["F", "4a", 0.156, 0.4979, 0.5367]], "relaxed_in": "r²SCAN+rVV10", "starting_structure": "a measured one from the Crystallography Open Database"}, "values": {"refractive_index_at_long_wavelengths": 1.64, "electronic_permittivity": 2.67, "refractive_index_at_589_nm": 1.67, "refractive_index_at_589_nm_by_polarisation": {"along a": 1.64, "along b": 1.62, "along c": 1.73}, "birefringence_at_long_wavelengths": 0.098, "birefringence_at_589_nm": 0.109, "abbe_number": 29, "onset_of_direct_absorption_at_1_per_μm_eV": 5.51, "onset_above_band_gap_eV": 0.35, "onset_of_direct_absorption_at_10_per_μm_eV": 5.51, "direct_absorption_at_589_nm_per_μm": 0, "efficiency_of_an_ideal_solar_cell_0.5_μm_thick_by_direct_absorption_percent": 0.0}, "ground_state": {"method": "r²SCAN+rVV10", "program": "dft", "energy_above_hull_meV_per_atom": 229, "magnetic_order": "none"}, "notes_on_the_results": {"notes": ["Every transition is moved up by 0.79 eV, which makes the least direct gap 5.51 eV, as in HSE06. The band gap in HSE06 is 5.16 eV, and without phonons nothing is absorbed between the two.", "The transition across r²SCAN+rVV10's least direct gap, at a point near k = (0.47, 0.28, 0.08), is allowed: its Kane energy 2|p|²/m is 1.63 eV, as a mean over polarisations (3.4 along a, 1.2 along b and 0.26 along c). Several states lie at each end, and the Kane energy is summed over those at one end.", "Up to 13 eV, the mean ε₂, smoothed by 0.1 eV, has a peak of 8.4 at 6.1 eV."]}, "run_times": {"this_property": ["HSE06 single point with band energies (76 atoms, 8 k-points, bands at 5 k-points): 59 s on 32 vCPUs (Intel Xeon).", "r²SCAN+rVV10 single point with independent-particle optics (76 atoms, 30 k-points, 313 bands, k·p interpolation between the k-points): 2.2 min on 16 vCPUs (Intel Xeon).", "r²SCAN+rVV10 single point with independent-particle optics (76 atoms, 30 k-points, 1 k-point for the optics, 122 empty bands): 96 s on 16 vCPUs (Intel Xeon).", "Together these used 93 vCPU-minutes."]}}